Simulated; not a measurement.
{"formula": "LiPbCu2Cl6", "space_group": "C2", "property": "electric field gradients and quadrupole couplings", "method": {"name": "r²SCAN+U+rVV10 (U = 3 eV on Cu)", "program": "dft", "known_error": "In our tests on 74 crystals, none a known magnet or with a U, 83 quadrupole couplings lay typically 10% from the measured ones, but small ones can be far off, and in four salts with nearly degenerate d orbitals Fe's Mössbauer splittings were mostly 1.6 to 3 times too large."}, "notes": ["The gradients are for atoms at rest. Vzz is the tensor's principal value of largest size. A coupling is the size of eQVzz/h, for the isotope's tabulated quadrupole moment Q (Stone, IAEA, INDC(NDS)-0833, 2021). A site's number counts its element's sites in the structure's order.", "Spin–orbit coupling is left out, which can move the gradients at and beside Pb. In our tests it moved some heavy elements' by next to nothing, and Bi's in Bi₂Se₃ by over half.", "We haven't compared a gradient at Pb1 and Pb2 with measurement, so the known error doesn't cover it.", "The gradients are those of the magnetic state, whose order, uneven filling of the orbitals or slight distortion can give a site a gradient or an asymmetry that the structure's symmetry forbids. Where it makes a site's atoms differ, the largest is given. An NQR line leaves out the hyperfine field of that order, which would split it.", "The remaining notes are on the crystal's structure and ground state.", "In our tests on five chlorides and bromides, the gap in r²SCAN with a U was up to 1.5 eV too narrow.", "r²SCAN+U+rVV10 can choose the wrong magnetic order, or give one to a crystal that really has none.", "Where Cu is beyond divalent, the gap and the moments can be false: r²SCAN with a U gave both to LaCuO₃, whose films are paramagnetic metals (Wang et al., arXiv:2504.07369, 2025)."], "caution": "Some of these results are doubtful; see the notes after them.", "structure": {"cell": {"a": 12.997, "b": 10.583, "c": 7.262, "beta": 110.07}, "sites": [["Li", "2a", 0, 0, 0], ["Li", "2b", 0, 0.4274, 0.5], ["Pb", "2a", 0, 0.3666, 0], ["Pb", "2b", 0, 0.0643, 0.5], ["Cu", "4c", 0.1863, 0.7683, 0.4896], ["Cu", "4c", 0.1889, 0.6644, 0.9746], ["Cl", "4c", 0.1142, 0.1507, 0.9095], ["Cl", "4c", 0.118, 0.2819, 0.4024], ["Cl", "4c", 0.1256, 0.4904, 0.7893], ["Cl", "4c", 0.1271, 0.9427, 0.2971], ["Cl", "4c", 0.1521, 0.8299, 0.7598], ["Cl", "4c", 0.1563, 0.6243, 0.2544]], "relaxed_in": "r²SCAN+U+rVV10 (U = 3 eV on Cu)", "starting_structure": "a calculated one from the Alexandria database"}, "values": {"sites": {"Li1": {"Vzz_1e21_V_per_m2": -0.096, "asymmetry": 0.09, "isotope": "7Li", "quadrupole_coupling_size_MHz": 0.093, "highest_NQR_line_MHz": 0.047}, "Li2": {"Vzz_1e21_V_per_m2": -0.122, "asymmetry": 0.12, "isotope": "7Li", "quadrupole_coupling_size_MHz": 0.118, "highest_NQR_line_MHz": 0.059}, "Pb1": {"Vzz_1e21_V_per_m2": -14.8, "asymmetry": 0.89}, "Pb2": {"Vzz_1e21_V_per_m2": -17.0, "asymmetry": 0.57}, "Cu1": {"Vzz_1e21_V_per_m2": -9.65, "asymmetry": 0.82, "Vzz_axis": "at 88° to its shortest bond (to Cl)", "isotope": "63Cu", "quadrupole_coupling_size_MHz": 51.3, "highest_NQR_line_MHz": 28.4}, "Cu2": {"Vzz_1e21_V_per_m2": -5.46, "asymmetry": 0.37, "Vzz_axis": "at 65° to its shortest bond (to Cl)", "isotope": "63Cu", "quadrupole_coupling_size_MHz": 29.0, "highest_NQR_line_MHz": 14.8}, "Cl1": {"Vzz_1e21_V_per_m2": -5.32, "asymmetry": 0.23, "isotope": "35Cl", "quadrupole_coupling_size_MHz": 10.5, "highest_NQR_line_MHz": 5.3}, "Cl2": {"Vzz_1e21_V_per_m2": -6.35, "asymmetry": 0.61, "isotope": "35Cl", "quadrupole_coupling_size_MHz": 12.6, "highest_NQR_line_MHz": 6.65}, "Cl3": {"Vzz_1e21_V_per_m2": 7.77, "asymmetry": 0.81, "isotope": "35Cl", "quadrupole_coupling_size_MHz": 15.4, "highest_NQR_line_MHz": 8.47}, "Cl4": {"Vzz_1e21_V_per_m2": 8.23, "asymmetry": 0.67, "isotope": "35Cl", "quadrupole_coupling_size_MHz": 16.3, "highest_NQR_line_MHz": 8.72}, "Cl5": {"Vzz_1e21_V_per_m2": -10.4, "asymmetry": 0.72, "isotope": "35Cl", "quadrupole_coupling_size_MHz": 20.6, "highest_NQR_line_MHz": 11.2}, "Cl6": {"Vzz_1e21_V_per_m2": 14.3, "asymmetry": 0.71, "isotope": "35Cl", "quadrupole_coupling_size_MHz": 28.3, "highest_NQR_line_MHz": 15.3}}}, "ground_state": {"method": "r²SCAN+U+rVV10", "program": "dft", "energy_above_hull_meV_per_atom": 90, "magnetic_order": "antiferromagnetic", "kind_of_order_is_decided_in_this_method": false}, "notes_on_the_results": {"notes": ["By Löwdin's projections, Cu1's d orbitals hold 9.57 electrons, and dxy + dx²−y² − (dxz + dyz)/2 − dz² is −0.33, with z along the axis of Vzz; Cu2's d orbitals hold 9.72 electrons, and dxy + dx²−y² − (dxz + dyz)/2 − dz² is −0.21, with z along the axis of Vzz. These counts move charge from anions to cations, so they compare only between sites with like neighbours, and to about 0.03 electron. A positive imbalance makes Vzz more positive, but uneven p orbitals, which aren't counted, often outweigh it.", "Where the asymmetry is near 1, Vzz's sign and axis say little.", "The remaining notes are on the crystal's structure and ground state.", "The crystal's relaxation began in space group C2/c with 20 atoms in the primitive cell, and didn't keep that symmetry.", "The electrons with a U may settle in several states, and this is the lowest that a search found in this cell.", "The ground state's band edges weren't searched for again with spin–orbit coupling, so its gap with that may be too wide."]}, "run_times": {"this_property": ["r²SCAN+U+rVV10 single point with electric field gradients (40 atoms, 120 k-points, spin-polarised): 12 min on 16 vCPUs (Intel Xeon).", "r²SCAN+U+rVV10 single point (40 atoms, 120 k-points, spin-polarised): 15 min on 16 vCPUs (Intel Xeon).", "Together these used 7.4 vCPU-hours."]}}